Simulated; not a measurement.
{"formula": "MgZnO2", "space_group": "P3m1", "property": "quasiparticle band gap", "method": {"name": "G₀W₀ from r²SCAN with the DFT code's correction for the incomplete basis and the self-energy's off-diagonal terms, without phonons or spin–orbit coupling, but for the values that name the coupling", "program": "The DFT code, with the basis correction and the off-diagonal terms from", "known_error": "In our tests on 8 compounds of Zn, G₀W₀ from r²SCAN with the basis correction and the self-energy's diagonal alone missed 4 measured band gaps by 0.3 eV on average (by 11% in the median) and by 0.6 at worst, and was too wide in 3 and too narrow in 1. It lay from 0.13 eV below to 1.20 eV above the 4 measured optical gaps, which excitons can lower, and differed from them by 18% in the median. Spin–orbit coupling was included in those tests. This record also has the off-diagonal terms, which usually narrow the gaps of Zn's oxides. With them and with spin–orbit coupling, in 3 compounds of Zn, G₀W₀ from r²SCAN missed 3 measured band gaps by 0.2 eV on average (by 9% in the median) and by 0.3 at worst, and was too wide in 2 and too narrow in 1."}, "notes": ["For the gap with spin–orbit coupling, each band edge is moved as the coupling moves it in r²SCAN.", "Excitons absorb light below this gap: by some tens of meV in a covalent semiconductor, by up to several tenths of an eV in an oxide, and by 1 to 4 eV where molecular ions or separate groups, such as NO₂⁻ or VO₄³⁻, hold them.", "Coordinates of k are in the reciprocal axes of the conventional cell."], "caution": "Some of these results are doubtful; see the notes after them.", "structure": {"cell": {"a": 3.261, "c": 5.128}, "sites": [["Mg", "1a", 0, 0, 0], ["Zn", "1b", "1/3", "2/3", 0.4939], ["O", "1a", 0, 0, 0.6131], ["O", "1b", "1/3", "2/3", 0.1078]], "relaxed_in": "r²SCAN", "starting_structure": "a calculated one from the Materials Project"}, "values": {"band_gap_eV": 4.51, "gap_type": "direct, or nearly so", "valence_top_at": "Γ", "conduction_bottom_at": "Γ", "least_direct_gap_eV": 4.51, "numerical_error_eV": 0.27, "quasiparticle_weight_at_valence_top": 0.77, "quasiparticle_weight_at_conduction_bottom": 0.84, "gap_between_the_same_states_in_r²SCAN_eV": 2.31, "gap_between_the_same_states_with_bare_exchange_eV": 12.3, "band_gap_with_spin_orbit_eV": 4.48, "least_direct_gap_with_spin_orbit_eV": 4.48}, "measured": ["Measured on Mg0.5Zn0.5O (alloy): band gap 4.5 eV (film).", "Measured on MgZnO2 (alloy, P63mc): band gap 4.5 eV (film)."], "ground_state": {"method": "r²SCAN", "program": "dft", "energy_above_hull_meV_per_atom": 53, "band_gap_eV": 2.31, "magnetic_order": "none"}, "notes_on_the_results": {"notes": ["Other k-points, in another valley or along a flat band, lie so near an edge in energy that whether the gap is direct is too close to tell. Taken at face value, the valence band is 0.03 eV lower at a point near k = (0, 0, 0.25) than at Γ.", "On 144 k-points, with the screening and the empty bands cut off at 100 eV, G₀W₀'s gap is an unconverged 3.95 eV between the two states that form the edges with the basis correction, but before the bands mix. Extrapolating the mesh, from 72 and 144 points, changes that by +0.02 eV. The DFT code's own correction for the incomplete basis, taken from two further runs on that finer mesh, one without it and one with it and with the program's own choice of bands and screening cutoff, changes it by +0.67 eV. The self-energy's off-diagonal terms, which let the bands mix, are from one more run on that mesh, and change the gap by −0.12 eV. The numerical error is about ±0.27 eV, mostly from the basis. The basis's share of that error isn't measured for this crystal, but is taken as 40% of the correction, and at least 0.25 eV. That of the mixing isn't estimated, and is left out.", "Where r²SCAN mixes Zn's filled 3d levels into the valence top, the off-diagonal terms can undo part of that and raise the top, though no second code has checked by how much.", "The weights Z, the gaps between the same states and any remark on the bands' order are for the states before they mix.", "The compact d levels of Zn converge very slowly with the basis in GW, so where they form a band edge, the gap rests on the DFT code's correction for that basis, and may be off by a few tenths of an eV. Its accuracy isn't established for Zn, where the error may be larger.", "The quasiparticle equation is linearised, but for the off-diagonal terms' effect, which is the difference between its roots with and without them. The weights Z are from the runs without the basis correction.", "The DFT code gives the quasiparticle levels and their correction for the basis, and our own scripts extrapolate them in k-points and interpolate them onto a denser mesh of k-points."]}, "run_times": {"this_property": ["G₀W₀@r²SCAN quasiparticle energies with their ground state, 2 runs (4 atoms, 124 bands, 100 eV screening cutoff): 9 s (72 k-points) and 17 s (144 k-points) on 4 vCPUs (AMD EPYC).", "r²SCAN single point with band energies (4 atoms, 240 k-points, bands at 25 k-points): 4 s on 4 vCPUs (AMD EPYC).", "G₀W₀@r²SCAN quasiparticle energies without the basis correction, with their ground state (4 atoms, 144 k-points, 124 bands, 100 eV screening cutoff): 24 s on 4 vCPUs (Intel Xeon).", "G₀W₀@r²SCAN quasiparticle energies with the basis correction, with their ground state (4 atoms, 144 k-points, 97 bands, 101 eV screening cutoff): 26 s on 4 vCPUs (Intel Xeon).", "G₀W₀@r²SCAN quasiparticle energies with the basis correction and off-diagonal terms, with their ground state (4 atoms, 144 k-points, 97 bands, 101 eV screening cutoff): 36 s on 4 vCPUs (Intel Xeon).", "r²SCAN+SOC single point with band energies (4 atoms, 240 k-points, with a search for the band edges over many further k-points): 7 s on 4 vCPUs (AMD EPYC).", "Together these used 8.2 vCPU-minutes."]}}